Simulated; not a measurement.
{"formula": "BaCu9Ge4", "space_group": "I4/mcm", "property": "surface energy and work function", "of": {"face": "(1 0 1)", "terminations": ["half a plane of Ba, with Cu2Ge at 0.31 Å beneath it as cut", "half a plane of Ba, with Cu2Ge at 0.31 Å beneath it as cut"]}, "method": {"name": "r²SCAN on a slab", "program": "dft", "known_error": "In our r²SCAN tests, work functions were 0.2 eV too low on average and up to 0.7 (37 faces of 16 crystals), and five elements' mean surface energies within 21% of measurement; compounds' are untested."}, "notes": ["The surface stress is rough: in our test on one face of a metal, it went from 0.8 to 1.9 N/m with the mesh and the thickness.", "The cut leaves half of one plane on each side, and a face that ends in a whole plane can have very different values.", "The cut breaks 23.2 Cu–Cu (2.50 to 2.74 Å), 23.2 Cu–Ge (2.54 to 2.64 Å), 13.3 Ba–Cu (3.43 to 3.48 Å) and 6.6 Ba–Ge (3.42 Å) bonds per nm², for the two new faces together.", "The slab's two sides end in the same planes, but their atoms may lie differently, so its energy and stress are their means, and any pair of numbers has one for each.", "The slab is bare and stoichiometric. A learned potential (PET-OMat) chose its cut and starting positions, from which r²SCAN relaxed it, with its middle held. A reconstruction may have been missed, and no other thickness was tried."], "structure": {"cell": {"a": 8.29, "c": 11.956}, "sites": [["Ba", "4a", 0, 0, 0.25], ["Cu", "4d", 0, 0.5, 0], ["Cu", "16k", 0.0616, 0.2049, 0], ["Cu", "16l", 0.1162, 0.6162, 0.3223], ["Ge", "16l", 0.1785, 0.6785, 0.1198]], "relaxed_in": "r²SCAN", "starting_structure": "a measured one from the Crystallography Open Database", "slab": {"atoms": 112, "thickness_A": 13.6, "surface_cell": {"a": 8.37, "b": 14.41, "gamma": 90.7}}}, "values": {"mean_surface_energy_J_per_m2": 1.22, "work_function_eV": [3.75, 3.75], "mean_tensile_surface_stress_averaged_over_directions_N_per_m": 1.0, "outer_atoms_move_out_from_slab_middle_A": [{"Ba": 0.07}, {"Ba": 0.06}]}, "ground_state": {"method": "r²SCAN", "program": "dft", "energy_above_hull_meV_per_atom": 0, "magnetic_order": "none"}, "notes_on_the_results": {"notes": ["Another cut of this face gives 1.23 J/m², as the mean of its two sides."]}, "run_times": {"this_property": ["The learned potential PET-OMat, first guess at the structure, which DFT may not use (28 atoms): 8 s on 4 vCPUs (AMD EPYC).", "The learned potential PET-OMat, screening and relaxations of candidate slabs, 3 runs (at most 112 atoms): from 1.8 min (1 face) to 6.6 min (12 faces) on 16 vCPUs (AMD EPYC), summing to 11 min.", "r²SCAN relaxation in a fixed cell, 6 runs (cell with vacuum): from 51 s (56 atoms, 25 k-points, 4 steps) to 7.8 min (112 atoms, 15 k-points, 5 steps) on 16 vCPUs, summing to 15 min.", "r²SCAN single point, 10 runs: from 57 s (56 atoms, 49 k-points, cell with vacuum) to 9.3 min (112 atoms, 28 k-points, cell with vacuum) on 16 vCPUs, summing to 27 min.", "Together these used 14 vCPU-hours.", "These runs were for 6 cuts of its faces together."]}}